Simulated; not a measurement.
{"formula": "BaCuSF", "space_group": "P4/nmm", "property": "point defect", "of": {"defect": "interstitial H"}, "method": {"name": "r²SCAN supercell at one k-point, searched from several starting structures in PBEsol, relaxed in VASP, given its energies by single points in our DFT code, corrected for its size, and set against HSE06's band edges", "program": "VASP 6.6.1 for the supercells' structures, with our DFT code for their energies, our DFT code for the band edges and the permittivity, and pydefect 0.10.1 for the correction", "known_error": "Hydrogen's levels were 0.07 eV from measured ones on average in eight semiconductors; formation energies were 0.5 eV off for Schottky and Frenkel pairs, nearly all in halides, and a like calculation of neutral oxygen vacancies was 0.8 eV off. All those tests but the oxygen vacancies' had VASP's energies for the supercells, and not our DFT code's. The cells weren't relaxed again in our DFT code, which would usually change the energies only slightly. A capture's relaxation and emission peak are more sensitive to that."}, "notes": ["Charges from +1 to −1 were calculated, in a supercell of 64 atoms whose images lie 11.6 Å apart. There, at one mean-value k-point, away from Γ, VASP relaxed twelve defect structures with PBEsol, and then, with r²SCAN, the best at each charge that the defect held. A relaxation stops, often at its first step in the second functional, once it is predicted to gain under 4 meV more in the first or 8 meV in the second, and that gain is counted. One that runs out of steps may have up to 50 meV left. The size correction (after Kumagai and Oba) uses a static permittivity of 12.2 to 14.0 by axis.", "H₂ is taken as no richer than at 1000 K and 1 bar, and all else is at 0 K. Steam and hydrogen's other gaseous compounds are counted only as solids at 0 K, so in a crystal that hydrogen reduces easily the true formation energy is higher.", "Only its likeliest places were calculated, so a lower one may have been missed. Only the nearest neighbours are listed, so longer bonds may be left out. HSE06 often makes so wide a gap too narrow, by a few tenths of an eV or, in the widest, by over 2 eV, so levels may lie further from one edge or both than is given, and one just inside the true gap may be missed. The edges' error also passes into the formation energies of charged states, and of those with a shallow or localised carrier.", "The remaining notes are on the crystal's structure and ground state.", "r²SCAN puts Cu's and Ag's filled d levels too high, so such a compound's gap is typically 0.6 to 1.1 eV too narrow, and can close."], "structure": {"origin_choice": 2, "cell": {"a": 4.092, "c": 9.071}, "sites": [["Ba", "2c", 0.25, 0.25, 0.3209], ["Cu", "2a", 0.75, 0.25, 0], ["S", "2c", 0.25, 0.25, 0.8568], ["F", "2b", 0.75, 0.25, 0.5]], "relaxed_in": "r²SCAN", "starting_structure": "a calculated one from the Materials Project"}, "values": {"host_band_gap_eV": 2.76, "stable_charges": [1, -1], "further_charges_may_be_stable": true, "transition_levels": [{"charges": "+1/-1", "above_valence_band_eV": 1.42, "below_conduction_band_eV": 1.35}], "formation_energy_with_fermi_level_at_valence_band_top_eV": {"+1": 0.83, "0": 2.33, "-1": 3.67}, "formation_energy_with_fermi_level_in_mid_gap_eV": 2.21, "growth_for_these_energies": {"favours_the_defect": "most", "chemical_potentials_from_elements_at_0_K_eV": {"H": -0.71}, "in_equilibrium_with": ["H₂ gas at 1000 K and 1 bar"]}, "capture_of_a_carrier": {"charge_before": 0, "captures": "electron", "zero_phonon_line_eV": 1.43, "relaxation_energy_eV": 0.68, "mean_phonon_energy_meV": null, "huang_rhys_factor": null, "classical_barrier_to_nonradiative_capture_eV": null, "emission_peak_if_radiative_eV": 0.75, "emission_width_at_300_K_eV": 0.54}}, "ground_state": {"method": "r²SCAN", "program": "our DFT code", "energy_above_hull_meV_per_atom": 0, "magnetic_order": "none"}, "notes_on_the_results": {"notes": ["Aligned by the mean electrostatic potential, HSE06's valence-band top lies 0.70 eV below r²SCAN's, and its conduction-band bottom 0.18 eV above r²SCAN's, whose gap is 1.87 eV with the supercell's settings. Unless it is said below, a deep level stays put while those edges move, so its depth changes by that edge's shift.", "The formation energies and levels are from single points in our DFT code with r²SCAN, at the same k-point, on the structures that VASP relaxed: the perfect cell's and the defect's at charges of +1, 0 and −1. The elements' energies are our DFT code's too, as the chemical potentials are. The structures, the spins, the orbitals that decide which states count and the relaxation that follows a capture are VASP's. So are r²SCAN's own gap and band edges above.", "The level (+1/−1) takes more than one electron at once, but there the charge 0 lies 0.08 eV higher, so near that a negative U isn't shown.", "At a charge of +1, it has 1 S at 1.38 Å. At a charge of −1, it has 1 Cu at 1.59 Å and 2 Ba at 2.41 Å.", "At a charge of 0 the defect can capture an electron from the conduction-band bottom, which frees 1.43 eV. The atoms then rearrange, by 10.7 amu^½ Å in mass-weighted distance, and give 0.68 eV to phonons, so the emission peaks at 0.75 eV. Of that relaxation, 0.19 eV is the correction for the cell's size, mostly for the ions' polarisation beyond it. The motion and its forces are only those within the cell. An atom moves by 1.5 Å or more, so that distance is too long if a like site lies nearer. By the forces that set off that motion, the phonons' mean energy is 66 meV, and so the Huang–Rhys factor is 10. That makes the band 0.50 eV wide at half its height in the cold, and 0.54 eV at 300 K. The two states' parabolas cross 0.20 eV up, which is the classical barrier to capture without light. Any error in HSE06's gap passes into these energies. This capture is at the level (0/−1), 1.33 eV above the valence-band top and 1.43 eV below the conduction-band bottom. That isn't among the levels above, since the state at a charge of 0 misses being stable by 0.08 eV where it comes nearest. In that state, with one unpaired electron and 82% of the atoms' spin on two Cu, two S and one H, it has 2 Cu at 1.60 Å and 1 Ba at 2.43 Å. One pair of parabolas doesn't describe so long a move, so the phonons' energy, the Huang–Rhys factor and the barrier can't be trusted. In our tests in GaN, this method's emission peaks were 0.15 to 0.9 eV too low.", "In r²SCAN the lowest state at a charge of −1 came from the proton's own structure, and lies 0.10 eV below the best from the other starting structures."]}, "run_times": {"this_property": ["Our DFT code, r²SCAN single point, 5 runs: from 16 s (8 atoms, 64 k-points) to 61 s (65 atoms, 1 k-point, spin-polarised) on 4 vCPUs, summing to 2.8 min.", "Our DFT code, HSE06 single point (8 atoms, 64 k-points): 10 s on 16 vCPUs (AMD EPYC).", "Our DFT code, r²SCAN single point with band energies (8 atoms, 128 k-points, bands at 4 k-points): 4 s on 4 vCPUs (AMD EPYC 9R45).", "Our DFT code, r²SCAN DFPT Γ-point phonons, permittivity and Born charges with their ground state (8 atoms, 100 k-points, further k-points of its own for the field's response): 63 s on 4 vCPUs (Intel Xeon 6975P-C).", "pydefect, finite-size charge corrections, 15 runs: 2 to 3 s each on 4 vCPUs (AMD EPYC), summing to 36 s.", "Its runs, timed or not, include those on the perfect crystal, and any on an element, but not those behind its hull of competing phases."]}}